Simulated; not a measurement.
{"formula": "LaCoAs2", "space_group": "Cmmm", "property": "relaxed structure and formation energy", "method": {"name": "r²SCAN", "program": "dft", "known_error": "On magnetic metals in our tests, it missed measured formation enthalpies by 0.08 eV per atom and volumes by 2% on average. Its competing phases and elements may have used any of our builds. Put on one zero, their energies agreed within 0.13 meV per atom in nine of ten, but about one magnetic run in fifty ended in another state."}, "notes": ["A learned potential took the relaxation's first steps, and DFT finished it. No distortion of lower symmetry was looked for, except any that an order of spins or orbitals brings, so the crystal may be unstable against one.", "The hull is built from a list of measured and predicted phases of these elements, in the same method. Most of those were relaxed by a learned potential and then loosely by DFT, which in a few left the potential's cell as it was.", "In our tests the cohesive energies of 22 transition metals missed by 0.4 eV per atom on average, and a compound carries its elements' errors in proportion.", "The states at the Fermi level are averaged over about 0.1 eV.", "A label such as La1 counts that element's sites, in the structure's order.", "Our list of phases has no other structure of this formula, so none was compared.", "r²SCAN puts the magnetic metals Cr, Fe and Co too low in energy beside many of their compounds, so one that has been made can seem unstable, most of all where that element is among its competing phases. In our tests, the formation energies of CoSb, Co₂P, Zr₂Co, HfCo₂, FeGe, FeSi and Cr₃Si lay about 0.1 to 0.2 eV per atom above measured ones, but those of Pt's alloys with Cr or Fe (CrPt₃, FePt, FePt₃ and Fe₃Pt) lay about as far below.", "r²SCAN can give a metal moments that are too large, or that the real one lacks, and can choose the wrong order."], "caution": "Some of these results are doubtful; see the notes after them.", "structure": {"cell": {"a": 5.794, "b": 19.666, "c": 5.787}, "sites": [["La", "4i", 0, 0.1192, 0], ["La", "4j", 0, 0.3776, 0.5], ["Co", "8m", 0.25, 0.25, 0.2509], ["As", "4i", 0, 0.3114, 0], ["As", "4j", 0, 0.1915, 0.5], ["As", "8o", 0.2277, 0, 0.2757]], "relaxed_in": "r²SCAN", "before_relaxation": {"source": "a calculated one from the Alexandria database", "space_group": "I4/mmm", "cell": {"a": 4.024, "c": 20.151}, "sites": [["La", "4e", 0, 0, 0.1184], ["Co", "4d", 0, 0.5, 0.25], ["As", "4c", 0, 0.5, 0], ["As", "4e", 0, 0, 0.3115]]}}, "values": {"formation_energy_eV_per_atom": -0.918, "energy_above_hull_meV_per_atom": 105, "cohesive_energy_eV_per_atom": 4.52, "band_gap_eV": 0.0, "states_at_fermi_level_per_eV_per_atom": 0.45, "unenhanced_sommerfeld_coefficient_mJ_per_K2_per_mol_of_atoms": 1.05, "density_g_per_cm3": 7.01, "volume_Å3_per_atom": 20.6, "magnetic_order": "antiferromagnetic", "kind_of_order_is_decided_in_this_method": true, "net_moment_μB_per_formula_unit": 0.0, "dimensions_of_bonding": 3, "is_polar": false, "nearest_neighbours_Å": {"Co–As": 2.35, "As–As": 2.6, "La–As": 3.13}, "neighbours": {"La1": "8 As (4 at 3.13, 2 at 3.20 and 2 at 3.22 Å) and 4 Co at 3.29 Å [1 more As at 3.78 Å]", "La2": "8 As (4 at 3.16, 2 at 3.17 and 2 at 3.20 Å) and 4 Co at 3.24 Å [1 more As at 3.66 Å]", "Co": "4 As (2 at 2.35 and 2 at 2.38 Å), 4 Co (1 at 2.88 and 3 at 2.90 Å) and 4 La (2 at 3.24 and 2 at 3.29 Å) [CoAs₄ tetrahedron, angles 104 to 120°]", "As1": "4 Co at 2.38 Å and 4 La (2 at 3.17 and 2 at 3.20 Å)", "As2": "4 Co at 2.35 Å and 4 La (2 at 3.20 and 2 at 3.22 Å)", "As3": "2 As at 2.60 and 2.64 Å (90° apart) and 4 La (2 at 3.13 and 2 at 3.16 Å)"}, "lowest_mixture_of_other_formulas": [{"formula": "LaAs", "space_group": "Fm-3m", "share_of_atoms": 0.5, "formation_energy_eV_per_atom": -1.838, "structure_is_from": "the Materials Project"}, {"formula": "CoAs2", "space_group": "P2_1/c", "share_of_atoms": 0.375, "formation_energy_eV_per_atom": -0.277, "structure_is_from": "the Materials Project"}, {"formula": "Co", "share_of_atoms": 0.125}], "energy_above_that_mixture_meV_per_atom": 105}, "notes_on_the_results": {"notes": ["The crystal's relaxation began in space group I4/mmm with 8 atoms in the primitive cell, and didn't keep that symmetry.", "Through its 8 As, each La shares faces with 5 La, edges with 4 Co, and corners with 8 La and 8 Co. Through its 4 As, Co shares edges with 4 La and 4 Co, and corners with 8 La and 4 Co (Co–As–Co 119 to 121°).", "The formation energy is relative to double hcp La, ferromagnetic fcc Co (lower in r²SCAN than its usual form) and black As (not its usual form).", "Against the structure on which the magnetic orders were first compared, the lowest one's relaxation strains the crystal by up to 1.0% and shifts atoms by up to 0.19 Å."]}, "run_times": {"relaxation_and_ground_state": ["The learned potential PET-OMat, first guess at the structure, which DFT may not use (8 atoms): 11 s on 4 vCPUs (Intel Xeon).", "r²SCAN single point, 10 runs: from 5 s (8 atoms, 243 k-points, light settings) to 31 s (8 atoms, 243 k-points, spin-polarised, light settings) on 4 vCPUs, summing to 2.9 min.", "r²SCAN single point, 11 runs (spin-polarised): from 6 s (16 atoms, 100 k-points, light settings) to 61 s (32 atoms, 72 k-points, light settings) on 16 vCPUs, summing to 4.2 min.", "r²SCAN relaxation, 7 runs (spin-polarised): from 7 s (8 atoms, 243 k-points, 5 steps) to 2.9 min (32 atoms, 80 k-points, 8 steps) on 16 vCPUs, summing to 9.3 min.", "r²SCAN single point (32 atoms, 72 k-points, spin-polarised, light settings): 4.5 min on 16 vCPUs (Intel Xeon).", "r²SCAN single point with band energies (32 atoms, 144 k-points, bands at 97 k-points, spin-polarised): 2.6 min on 16 vCPUs (AMD EPYC).", "Together these used 5.7 vCPU-hours."]}}